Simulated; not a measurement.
{"formula": "Ca3Ga2Sb4", "space_group": "C2/c", "property": "relaxed structure and formation energy", "method": {"name": "r²SCAN+rVV10", "program": "dft"}, "notes": ["A learned potential took the relaxation's first steps, and DFT finished it. No distortion of lower symmetry was looked for, except any that an order of spins or orbitals brings, so the crystal may be unstable against one.", "The hull is built from a list of measured and predicted phases of these elements, in the same method. Most of those were relaxed by a learned potential and then loosely by DFT, which in a few left the potential's cell as it was.", "A label such as Ca1 counts that element's sites, in the structure's order.", "The formation energy is relative to fcc Ca, α-Ga and rhombohedral Sb.", "Our list of phases has no other structure of this formula, so none was compared."], "caution": "Some of these results are doubtful; see the notes after them.", "values": {"formation_energy_eV_per_atom": -0.769, "energy_above_hull_meV_per_atom": 50, "cohesive_energy_eV_per_atom": 3.42, "band_gap_eV": 0.09, "gap_is_direct": false, "least_direct_gap_eV": 0.18, "density_g_per_cm3": 4.71, "volume_Å3_per_atom": 29.25, "magnetic_order": "none", "formation_energy_with_spin_orbit_eV_per_atom": -0.77, "band_gap_with_spin_orbit_eV": 0.0, "states_at_fermi_level_with_spin_orbit_per_eV_per_atom": 0.013, "dimensions_of_bonding": 3, "is_polar": false, "nearest_neighbours_Å": {"Ga–Sb": 2.62, "Ca–Sb": 3.07}, "neighbours": {"Ca1": "6 Sb (2 at 3.07, 2 at 3.23 and 2 at 3.29 Å) and 2 Ga at 3.59 Å", "Ca2": "6 Sb at 3.14 to 3.62 Å and 2 Ga at 3.62 and 3.66 Å", "Ga": "4 Sb at 2.62 to 2.71 Å, 1 Ga at 3.40 Å and 3 Ca (1 at 3.59, 1 at 3.62 and 1 at 3.66 Å)", "Sb1": "2 Ga at 2.70 and 2.71 Å (78° apart) and 5 Ca at 3.19 to 3.62 Å", "Sb2": "2 Ga at 2.62 and 2.63 Å (112° apart) and 4 Ca at 3.07 to 3.23 Å"}, "shortest_distances_of_other_pairs_Å": {"Ca–Ca": 3.9}, "lowest_mixture_of_other_formulas": [{"formula": "Ca5Ga2Sb6", "space_group": "Pbam", "share_of_atoms": 0.722, "formation_energy_eV_per_atom": -0.92, "structure_is_from": "the Materials Project"}, {"formula": "CaGaSb", "space_group": "Cmcm", "share_of_atoms": 0.167, "formation_energy_eV_per_atom": -0.79, "structure_is_from": "Alexandria"}, {"formula": "GaSb", "space_group": "F-43m", "share_of_atoms": 0.111, "formation_energy_eV_per_atom": -0.206, "structure_is_from": "the Materials Project"}], "energy_above_that_mixture_meV_per_atom": 50}, "structure": {"cell": {"a": 13.793, "b": 10.896, "c": 7.017, "beta": 92.96}, "sites": [["Ca", "4e", 0, 0.1046, 0.25], ["Ca", "8f", 0.1231, 0.3779, 0.9978], ["Ga", "8f", 0.2039, 0.1184, 0.5896], ["Sb", "8f", 0.1107, 0.3295, 0.4874], ["Sb", "8f", 0.1492, 0.0939, 0.9403]], "relaxed_in": "r²SCAN+rVV10", "before_relaxation": {"source": "a guess, made by putting other elements into another crystal's structure, and relaxing or resizing it with learned potentials", "space_group": "C2/c", "cell": {"a": 13.853, "b": 10.916, "c": 7.071, "beta": 92.72}, "sites": [["Ca", "4e", 0, 0.1042, 0.25], ["Ca", "8f", 0.1238, 0.3772, 0.9969], ["Ga", "8f", 0.2038, 0.1196, 0.5918], ["Sb", "8f", 0.1099, 0.3296, 0.4825], ["Sb", "8f", 0.149, 0.0929, 0.9407]]}}, "notes_on_the_results": {"notes": ["The values with spin–orbit coupling rest on a further run, with no atom moved. All the others leave it out. The states at the Fermi level that it has with the coupling are averaged over about 0.1 eV, and the mesh of k-points doesn't resolve so few.", "With a gap as narrow as this crystal's, r²SCAN+rVV10 can put the wrong valley lowest, as it does in Ge.", "The relaxed crystal is itself among the listed phases, one built by analogy with a form of Ca₃Ga₂P₄.", "No moments survive from a start with parallel spins.", "The band gap is indirect, from Γ to a point near k = (0.3, 0, 0). At their nearest, the two edges' k-points lie 0.14 Å⁻¹ apart. The least direct gap lies at Γ. Here k is in the reciprocal axes of the conventional cell.", "With spin–orbit coupling any gap is at most 0.02 eV.", "In r²SCAN+rVV10, a gap as narrow as this crystal's is often half the real one, or less."], "on_the_method": {"known_error": "On compounds with a large volume per atom in our tests, it missed measured formation enthalpies by 0.06 eV per atom and volumes by 1.7% on average. Its competing phases and elements may have used any of our builds. Put on one zero, their energies agreed within 0.13 meV per atom in nine of ten, but about one magnetic run in fifty ended in another state."}}, "run_times": {"relaxation_and_ground_state": ["The learned potential PET-MAD, first guess at the structure, which DFT may not use (18 atoms): 10 s on 4 vCPUs (AMD EPYC).", "r²SCAN+rVV10 single point, 3 runs (18 atoms): from 7 s (24 k-points, spin-polarised) to 13 s (90 k-points) on 16 vCPUs (AMD EPYC), summing to 30 s.", "r²SCAN+rVV10 single point, 2 runs (18 atoms, 24 k-points): 14 s (light settings) and 17 s on 4 vCPUs (AMD EPYC).", "r²SCAN+rVV10 relaxation (18 atoms, 36 k-points, 6 steps): 15 s on 16 vCPUs (AMD EPYC).", "r²SCAN+rVV10 single point with band energies, 4 runs (18 atoms, 48 k-points): from 10 s (bands at 6 k-points) to 23 s (bands at 16 k-points) on 16 vCPUs, summing to 71 s.", "r²SCAN+rVV10+SOC single point with band energies (18 atoms, 24 k-points, bands at 12 k-points): 23 s on 16 vCPUs (AMD EPYC).", "r²SCAN+rVV10+SOC single point with density of states (18 atoms, 36 k-points, 288-point k-mesh for the density of states): 15 min on 16 vCPUs (Intel Xeon).", "Together these used 4.7 vCPU-hours."]}}